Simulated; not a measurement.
{"formula": "FeTe", "space_group": "P4/nmm", "property": "relaxed structure and ground state", "method": {"name": "PBE+U (U = 3.5 eV on Fe)", "program": "dft", "in_general": "The crystal is relaxed with density functional theory in a plane-wave PAW code, using PBE+U, with spin. That is PBE, a GGA functional, with Dudarev's U of 2.4 eV on V, 2.8 eV on Cr, 3.9 eV on Mn, 3.5 eV on Fe, 3.32 eV on Co, 6.2 eV on Ni, 4.38 eV on Mo and 6.2 eV on W. DFT starts from a learned potential's guess (PET-MAD or PET-OMat) where that lies near the starting structure, and from the starting structure too where the guess goes far. A few collinear magnetic orders are tried wherever a moment survives, and the relaxation keeps the starting symmetry unless such an order, or an order of the orbitals, lowers it. All this is at 0 K, for perfectly ordered crystals, without zero-point energy, spin–orbit coupling or long-range dispersion forces. Each U acts on the metal's d orbitals, made orthogonal to its neighbours' orbitals. The values are those that Wang et al. use (2021, Sci. Rep. 11, 15496), but we refitted V's, Cr's and Fe's to measured enthalpies, since theirs act on other orbitals and are too strong on these. With a U the d electrons can settle in several states. So where a magnetic ion's electrons have a choice of orbitals, or a magnet has little or no gap, the DFT code searches for the lowest state within the cell. Where its orbitals have less symmetry than the crystal, the atoms are free to follow.", "caveats": ["The U was chosen for oxides and halides. In our tests with r²SCAN and its own U on 17 magnetic insulators of Cr to Ni with S, Se or Te, the gaps missed the measured ones by 0.6 eV on average with that U, and by 0.7 without. Those of Cr and Mn stayed too narrow, and those of FePS₃, La₂Co₂O₃Se₂ and NiS₂ became about 1 eV too wide. It also gave gaps of about 1.5 eV to NiS, which is probably a metal (Panda et al., arXiv:1311.7443), and to FeS as it relaxed from NiS's structure, though its real form has 0.04 (quoted by Ricci and Bousquet, arXiv:1511.01327).", "Spin–orbit coupling, which is left out, may narrow this gap. In our tests on 257 tellurides, pooled over methods from PBE and r²SCAN to hybrids and G₀W₀, it took 0.2 eV off the gap in the median, and up to 0.6.", "Real crystals have extra Fe between the layers, as in Fe₁.₀₅Te. It is left out here."]}, "notes": ["The U was chosen for oxides and halides. In our tests with r²SCAN and its own U on 17 magnetic insulators of Cr to Ni with S, Se or Te, the gaps missed the measured ones by 0.6 eV on average with that U, and by 0.7 without. Those of Cr and Mn stayed too narrow, and those of FePS₃, La₂Co₂O₃Se₂ and NiS₂ became about 1 eV too wide. It also gave gaps of about 1.5 eV to NiS, which is probably a metal (Panda et al., arXiv:1311.7443), and to FeS as it relaxed from NiS's structure, though its real form has 0.04 (quoted by Ricci and Bousquet, arXiv:1511.01327)."], "caution": "Some of these results are doubtful; see the notes after them.", "structure": {"origin_choice": 2, "cell": {"a": 4.423, "c": 6.718}, "sites": [["Fe", "2a", 0.75, 0.25, 0], ["Te", "2c", 0.25, 0.25, 0.2351]], "relaxed_in": "PBE+U (U = 3.5 eV on Fe)", "starting_structure": "a calculated one from the Materials Project", "before_relaxation": {"space_group": "P4/nmm", "origin_choice": 2, "cell": {"a": 3.656, "c": 6.515}, "sites": [["Fe", "2a", 0.75, 0.25, 0], ["Te", "2c", 0.25, 0.25, 0.2797]]}}, "values": {"volume_Å3_per_atom": 32.85, "density_g_per_cm3": 4.64, "band_gap_eV": 1.35, "least_direct_gap_eV": 1.76, "magnetic_order": "antiferromagnetic", "net_spin_moment_μB_per_formula_unit": 0.0, "largest_atomic_spin_moment_μB": 3.39}, "notes_on_the_results": {"notes": ["Relaxed FeTe: space group P4/nmm, 4 atoms in the primitive cell, 32.85 Å³ per atom, 4.64 g/cm³", "Neighbours: Fe has 4 Te at 2.72 Å and 4 Fe at 3.13 Å [FeTe₄ tetrahedron]. Te has 4 Fe at 2.72 Å.", "The strongest bonds, judged by their lengths, form layers, and the shortest contact between those is Te–Te at 4.74 Å.", "Formation energy: not given, since in PBE+U it is measured from an energy of Fe fitted to oxides and halides, which may not hold here. In our tests in r²SCAN+U such fitted energies put FeS₂, MoS₂, VN, WC and NiAl 0.3 to 0.6 eV per atom above their measured enthalpies.", "Energy above competing phases: not given, for the same reason.", "Magnetism: antiferromagnetic, with no net moment. Spins are opposed in all of the Fe–Fe pairs at 3.13 Å and in none at 4.42 Å. The spins form alternating (100) layers, 2.2 Å apart. The moments within atomic spheres, whose radii are about 0.4 of each atom's shortest bond and so grow with it, are Fe ±3.39 μB.", "This is the lowest state found from 25 collinear starts. On one structure close to the final one, rougher runs with fewer k-points give the states these energies in meV per Fe, by the share of Fe–Fe pairs that are opposed: half at 3.05 Å, all at 4.31 Å and all at 6.87 Å, −183; half at 3.05 Å, all at 4.31 Å and none at 6.87 Å, −182; this order (all at 3.05 Å, none at 4.31 Å and none at 6.87 Å), −181; all at 3.05 Å, none at 4.31 Å and all at 6.87 Å, −181; parallel, 0. With each relaxed and with the full k-points, this state lies 169 meV per Fe below parallel spins. The order that is lowest in the list ends 4.1 meV per Fe above this one. The list leaves out further states, from −130 up. In the list, the state at 0 is a metal.", "Occupations of the d shells' natural orbitals, out of 1 for each spin, with U = 3.5 eV on Fe: Fe, majority 0.99 × 5 and minority 0.98, 0.22, 0.10 × 3.", "These electrons may settle in several states, and this is the lowest that a search found in this cell.", "Band gap (PBE+U): 1.35 eV, indirect, from Γ to A. The least direct gap is 1.76 eV, at Γ. Spin–orbit coupling, which is left out, may narrow this gap. In our tests on 257 tellurides, pooled over methods from PBE and r²SCAN to hybrids and G₀W₀, it took 0.2 eV off the gap in the median, and up to 0.6."], "on_the_method": {"caveats": ["Formation energy: not given, since in PBE+U it is measured from an energy of Fe fitted to oxides and halides, which may not hold here. In our tests in r²SCAN+U such fitted energies put FeS₂, MoS₂, VN, WC and NiAl 0.3 to 0.6 eV per atom above their measured enthalpies.", "Its layers, chains or molecules are all but unbound in this functional, so its volume probably depends on where the relaxation stopped."]}}, "run_times": {"this_calculation": ["PBE+U single point, 28 runs: from 3 s (4 atoms, 72 k-points, spin-polarised) to 26 s (16 atoms, 90 k-points, spin-polarised, light settings) on 4 vCPUs (AMD EPYC), summing to 5.3 min.", "PBE+U single point (16 atoms, 108 k-points, spin-polarised, light settings): 13 s on 16 vCPUs (AMD EPYC).", "PBE+U search for the lowest filling of the orbitals, 3 runs (4 atoms, 32 k-points, spin-polarised, light settings): 3 to 38 s each on 4 vCPUs (AMD EPYC), summing to 56 s.", "PBE+U relaxation, 7 runs (spin-polarised): from 11 s (4 atoms, 294 k-points, 2 steps) to 61 s (16 atoms, 18 k-points, 12 steps) on 4 vCPUs (AMD EPYC), summing to 2.9 min.", "PBE+U relaxation, 4 runs (spin-polarised): from 17 s (16 atoms, 24 k-points, 8 steps) to 63 s (16 atoms, 128 k-points, 11 steps) on 16 vCPUs (AMD EPYC), summing to 2.0 min.", "PBE+U single point, 10 runs (spin-polarised, light settings): from 3 s (4 atoms, 36 k-points) to 31 s (8 atoms, 128 k-points) on 4 vCPUs (AMD EPYC), summing to 2.8 min.", "PBE+U relaxation, 4 runs (8 atoms, spin-polarised): from 31 s (75 k-points, 2 steps) to 3.5 min (72 k-points, 13 steps) on 4 vCPUs (AMD EPYC), summing to 7.2 min.", "PBE+U relaxation, 2 runs (8 atoms, 256 k-points, spin-polarised, 2 steps): 26 to 29 s each on 16 vCPUs (AMD EPYC).", "PBE+U single point with band energies, 2 runs (4 atoms, 294 k-points, spin-polarised): 9 s (bands at 15 k-points) and 13 s (bands at 63 k-points) on 4 vCPUs (AMD EPYC).", "Together these used 2.1 vCPU-hours."]}}